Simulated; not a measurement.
{"formula": "LaNiPdGa", "space_group": "P-6m2", "property": "relaxed structure and formation energy", "method": {"name": "r²SCAN", "program": "dft", "known_error": "On alloys and other crystals with few anions or none in our tests, it missed measured formation enthalpies by 0.05 eV per atom and volumes by 1.5% on average. Its competing phases and elements may have used any of our builds. Put on one zero, their energies agreed within 0.13 meV per atom in nine of ten, but about one magnetic run in fifty ended in another state."}, "notes": ["A learned potential took the relaxation's first steps, and DFT finished it. No distortion of lower symmetry was looked for, except any that an order of spins or orbitals brings, so the crystal may be unstable against one.", "The hull is built from a list of measured and predicted phases of these elements, in the same method. Most of those were relaxed by a learned potential and then loosely by DFT, which in a few left the potential's cell as it was.", "In our tests the cohesive energies of 22 transition metals missed by 0.4 eV per atom on average, and a compound carries its elements' errors in proportion.", "The states at the Fermi level are averaged over about 0.1 eV.", "A label such as La1 counts that element's sites, in the structure's order.", "Our list of phases has no other structure of this formula, so none was compared."], "structure": {"cell": {"a": 4.299, "c": 9.751}, "sites": [["La", "1a", 0, 0, 0], ["La", "1d", "1/3", "2/3", 0.5], ["Ni", "2g", 0, 0, 0.298], ["Pd", "2h", "1/3", "2/3", 0.1895], ["Ga", "2i", "2/3", "1/3", 0.2633]], "relaxed_in": "r²SCAN", "before_relaxation": {"source": "a calculated one from the Open Quantum Materials Database", "space_group": "P-6m2", "cell": {"a": 4.343, "c": 9.666}, "sites": [["La", "1a", 0, 0, 0], ["La", "1d", "1/3", "2/3", 0.5], ["Ni", "2g", 0, 0, 0.3048], ["Pd", "2h", "1/3", "2/3", 0.1855], ["Ga", "2i", "2/3", "1/3", 0.2641]]}}, "values": {"formation_energy_eV_per_atom": -0.659, "energy_above_hull_meV_per_atom": 52, "cohesive_energy_eV_per_atom": 4.54, "band_gap_eV": 0.0, "states_at_fermi_level_per_eV_per_atom": 0.6, "unenhanced_sommerfeld_coefficient_mJ_per_K2_per_mol_of_atoms": 1.42, "density_g_per_cm3": 7.95, "volume_Å3_per_atom": 19.51, "magnetic_order": "none", "dimensions_of_bonding": 3, "is_polar": false, "nearest_neighbours_Å": {"Ni–Ga": 2.5, "Pd–Ga": 2.58, "La–Ni": 2.91, "La–Pd": 3.03}, "neighbours": {"La1": "2 Ni at 2.91 Å, 6 Pd at 3.09 Å and 6 Ga at 3.57 Å", "La2": "2 Pd at 3.03 Å, 6 Ni at 3.17 Å and 6 Ga at 3.39 Å", "Ni": "3 Ga at 2.50 Å, 3 Pd at 2.70 Å and 4 La (1 at 2.91 and 3 at 3.17 Å)", "Pd": "3 Ga at 2.58 Å, 3 Ni at 2.70 Å and 4 La (1 at 3.03 and 3 at 3.09 Å)", "Ga": "3 Ni at 2.50 Å, 3 Pd at 2.58 Å and 6 La (3 at 3.39 and 3 at 3.57 Å) [distorted icosahedron]"}, "shortest_distances_of_other_pairs_Å": {"Pd–Pd": 3.7, "Ni–Ni": 3.94}, "lowest_mixture_of_other_formulas": [{"formula": "LaNi4Ga", "space_group": "Cmmm", "share_of_atoms": 0.375, "formation_energy_eV_per_atom": -0.408, "structure_is_by_analogy": true}, {"formula": "LaPdGa", "space_group": "Pnma", "share_of_atoms": 0.375, "formation_energy_eV_per_atom": -0.89, "structure_is_by_analogy": true}, {"formula": "LaPd2Ga", "space_group": "Pnma", "share_of_atoms": 0.25, "formation_energy_eV_per_atom": -0.898, "structure_is_from": "the Materials Project"}], "energy_above_that_mixture_meV_per_atom": 52}, "notes_on_the_results": {"notes": ["The formation energy is relative to double hcp La, ferromagnetic fcc Ni, fcc Pd (ferromagnetic in r²SCAN, unlike the real metal; the moments lower that metal by about 10 meV per Pd atom) and α-Ga.", "No lower state came from starting with parallel or opposed spins."]}, "run_times": {"relaxation_and_ground_state": ["The learned potential PET-OMat, first guess at the structure, which DFT may not use (8 atoms): 8 s on 4 vCPUs (AMD EPYC).", "r²SCAN single point, 9 runs: from 15 s (8 atoms, 256 k-points, light settings) to 85 s (16 atoms, 128 k-points, spin-polarised, light settings) on 4 vCPUs (Intel Xeon), summing to 6.1 min.", "r²SCAN single point, 2 runs (16 atoms, 128 k-points, spin-polarised, light settings): 21 to 24 s each on 16 vCPUs.", "r²SCAN relaxation (8 atoms, 324 k-points, 6 steps): 47 s on 4 vCPUs (Intel Xeon).", "r²SCAN single point with band energies (8 atoms, 324 k-points, bands at 128 k-points): 62 s on 4 vCPUs (Intel Xeon).", "Together these used 44 vCPU-minutes."]}}